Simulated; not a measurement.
{"formula": "Y3MnAlS7", "space_group": "P6_3", "property": "band gap and magnetic moments under pressure", "method": {"name": "r²SCAN, from cells of slightly less and more volume with the shape and atoms relaxed, at 0 K", "program": "dft", "known_error": "In our tests of r²SCAN on nine mostly stiff crystals without moments, the gap's dE/d ln V was on average 1.0 eV from the measured one and its dE/dP 7 meV per GPa, though a soft crystal's error per GPa can be many times that, and those tests say nothing of a magnet's slopes."}, "notes": ["The remaining notes are on the crystal's structure and ground state.", "r²SCAN can choose the wrong magnetic order, or give one to a crystal that really has none."], "caution": "The crystal's structure or ground state is in some doubt; see the notes after the results.", "values": {"gap_slope_with_pressure_meV_per_GPa": -28.6, "gap_slope_with_log_volume_eV": 1.8, "least_direct_gap_slope_with_log_volume_eV": 1.66, "log_moment_slope_with_log_volume": 0.15, "hydrostatic_bulk_modulus_GPa": 62.8}, "structure": {"cell": {"a": 9.683, "c": 6.148}, "sites": [["Y", "6c", 0.1514, 0.3799, 0], ["Mn", "2a", 0, 0, 0.3217], ["Al", "2b", "1/3", "2/3", 0.4241], ["S", "2b", "1/3", "2/3", 0.7875], ["S", "6c", 0.0934, 0.5733, 0.2679], ["S", "6c", 0.1043, 0.2425, 0.5876]], "relaxed_in": "r²SCAN", "starting_structure": "a calculated one from the Materials Project"}, "ground_state": {"method": "r²SCAN", "program": "dft", "energy_above_hull_meV_per_atom": 12, "band_gap_eV": 1.82, "magnetic_order": "antiferromagnetic"}, "notes_on_the_results": {"notes": ["With 2% less and more volume (steps of 0.02 in ln V), and the shape and atoms relaxed, in the same magnetic order, the pressure changes by +1.33 and −1.18 GPa, which is a bulk modulus of 62.8 GPa. Each 1% of volume changes a by 0.33% and c by 0.33%.", "The r²SCAN gap changes by −36 meV when squeezed and by +35 meV when stretched, so dE/d ln V is 1.80 eV and dE/dP is −28.6 meV per GPa.", "The least direct gap changes by −33 meV when squeezed and by +33 meV when stretched, so its dE/d ln V is 1.66 eV and its dE/dP is −26.4 meV per GPa.", "The integral of the spin density's size, which is 0.39 μB per atom, changes by −0.31% when squeezed and by +0.30% when stretched, so d ln m/d ln V is 0.15.", "The remaining notes are on the crystal's structure and ground state.", "Without a U, the gap in r²SCAN of a compound with moments on an open d shell can be several times too narrow."]}, "run_times": {"this_property": ["r²SCAN relaxation in a fixed cell, 7 runs (24 atoms, 96 k-points, spin-polarised): from 32 s (3 steps) to 79 s (5 steps) on 16 vCPUs (AMD EPYC), summing to 6.4 min.", "r²SCAN single point with band energies, 3 runs (24 atoms, 96 k-points, bands at 45 k-points, spin-polarised): 39 to 50 s each on 16 vCPUs (AMD EPYC), summing to 2.2 min.", "Together these used 2.3 vCPU-hours."]}}